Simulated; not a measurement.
{"property": "core-level binding energies and their shifts (XPS)", "surface": "bare Cu(111)", "species": "What this step leaves on the surface.", "step": "Dissociative adsorption, on bare Cu(111): GeH₄ dissociates at its bond to H", "equation": "GeH₄ → GeH₃* + H*", "notation": "A star marks what is bound to the surface.", "molecules": ["GeH₄, germane"], "structure_from": "r²SCAN+rVV10 in our DFT code relaxed it, after a search with a learned potential. In that functional the step's energy is -1.18 eV, where a negative one is downhill. That doesn't show that the step occurs, and the product may have lower forms.", "series": ["Core levels after a step on several surfaces: GeH₄ dissociates at its bond to H, changing the surface", "Core levels after a step on bare Cu(111): MH₄ dissociates at its bond to H, changing the central atom M"], "slab": "The slab was cut from the bulk crystal, with 4 atomic layers. The lowest 2 are held at the bulk's places. Here its cell has 64 Cu, Ge and 4 H in all, on 0.88 nm², which makes 1.14 of the added species per nm².", "definition": "A binding energy is the energy that takes one electron out of that atom's core shell, with the other electrons relaxed and the nuclei held, as in the main line of an X-ray photoelectron spectrum (XPS). It counts from the Fermi level. For a shift from a gas, the clean face's work function is added. A shift is this line less the other, so that a positive one is a higher binding energy. Its initial-state part is the change in the depth of the shell's Kohn–Sham level without a hole, and its final-state part is the rest, which is negative where the hole is better screened. Satellites, multiplets and vibrations are left out.", "method": "Plane-wave PAW DFT in VASP 6.6.1, in r²SCAN, RPBE and PBEsol, all on that one structure, with a cutoff of 450 eV, real-space projectors, Gaussian smearing of 0.15 eV, a shifted 4×4 mesh, and the Coulomb kernel cut off across the vacuum. The PAW files are Cu, Ge_d and H. Each energy is the difference of two self-consistent total energies, with and without the hole (ΔSCF). The hole is spherical and has no spin, and the rest of the core is frozen. The runs have no spin. The electron goes to the Fermi level. Our own classical correction, for a charge and its mirror image with the calculated dipole, takes out the repulsion of the hole's periodic images. Ge's 3d shell is in the valence, so a hole in its 3p shell stands in for one in 3d. Charges are Bader's, from critic2, and count the hole's own. They're only a rough guide to a shift, since a hole makes its atom's basin swell, and the border between two atoms of one element moves easily. So a species' gain of Bader electrons overstates what the hole draws from the slab, most of all where its atom is bonded to the surface. A bond here is a distance within about 0.4 Å of the sum of two covalent radii.", "scale": "The calculation gives only differences, so each functional is made to match one measured line of each element, which no shift depends on: Ge 3d5/2 at 36.85 eV in GeH4 gas (our estimate from the unresolved doublet's 36.9 eV in Perry and Jolly, 1973, on a later calibration); Cu 2p3/2 at 932.7 eV from the Fermi level in copper (as given by the X-Ray Data Booklet).", "known_errors": "Our lab check was on faces of metals, clean and with atoms or small molecules. r²SCAN missed 19 measured shifts of the substrate's own top atoms by 0.07 eV on average, or 20% of their mean size (RPBE by 0.06 eV and PBEsol by 0.06 eV), and by 0.1 at most, and had the right sign in 15 of the 15 of 0.2 eV or more. It missed 34 binding energies by 0.20 eV on average, or 0.05% (RPBE by 0.26 eV and PBEsol by 0.27 eV), and by 0.7 at most. In a change of those from one species or surface to another it missed by 0.29 eV, or 23% of the changes' mean size. That met our own marks. It had no case like this one, with such a species on this sort of substrate, so these values' errors may be larger. On the molecules by which we chose the PAW files, r²SCAN's shifts differed on average from those of all-electron PySCF, whose whole core relaxes, by 0.04 eV for Ge (1%; 5 molecules; 0.10 eV in the final-state part alone) and 0.09 eV for Cu (16%; 3 molecules; 0.10 eV in the final-state part alone). In tests on Al, Cu or Ru, a line moved by 0.02 eV on average and 0.07 at most with the holes twice as far apart, at the same coverage (6 holes, in PBEsol); by 0.01 eV on average and 0.02 at most with a finer k-mesh (6 holes, in PBEsol); by 0.04 eV on average and 0.14 at most with a cutoff of 600 eV and exact projectors (6 holes, in r²SCAN). At the top of a tall species the holes' distance moved one by 0.11 eV. No thicker slab of a metal was tested. No shift of a surface species from a free molecule was checked against measurements, and such a one also has the error of the face's vacuum level. The lines are for this coverage, and include the field of the species in the other cells. In three PBEsol tests outside metals, a quarter of the coverage moved a line by 0.14 to 0.37 eV, or 14 to 27% of the species' change to the vacuum level. A line also depends on its structure: bonds 0.02 Å shorter moved one molecule's Hf 4f by 0.22 eV.", "substrate": {"about": "Its own lines are of a hole in a supercell of 64 atoms of the bulk crystal, at the slab's calculated lattice. The scales' crystals have lattices of their own, so even a pure metal's line can differ a little from the one that sets its scale.", "binding_energy_eV": {"Cu 2p3/2": {"r²SCAN": 932.8, "RPBE": 932.81, "PBEsol": 932.81}}, "clean_face's_work_function_eV": {"r²SCAN": 4.85, "RPBE": 4.61, "PBEsol": 4.92}, "work_function_with_the_species_in_r²SCAN_eV": 4.67}, "lines": [{"line": "Ge 3d5/2", "atom": "Ge1", "which_is": "Ge in GeH3, bonded to 3 H, and to 3 Cu of the surface", "atoms_like_it_with_itself": 1, "bond_lengths_ang": {"H": [1.53, 1.53, 1.66], "surface Cu": [2.42, 2.46, 2.64]}, "height_over_the_clean_face's_outermost_heavy_atom_ang": 2.1, "binding_energy_eV": {"r²SCAN": 29.31, "RPBE": 29.42, "PBEsol": 29.36}, "shifts": [{"from": "free GeH4's Ge bonded to 4 H", "eV": {"r²SCAN": -2.69, "RPBE": -2.82, "PBEsol": -2.57}, "initial-state_part_in_r²SCAN_eV": 0.71, "final-state_part_in_r²SCAN_eV": -3.4}], "in_r²SCAN": {"bader_charge_without_and_with_the_hole_e": [0.78, 0.67], "species'_gain_of_bader_electrons_with_the_hole": 0.81, "correction_for_the_hole's_images_already_included_eV": -0.01}}, {"line": "Cu 2p3/2", "atom": "Cu2", "which_is": "surface Cu bonded to H and 9 Cu, and to Ge of the species", "atoms_like_it_with_itself": 2, "bond_lengths_ang": {"H": [1.74], "Cu": "2.49 to 2.59", "species Ge": [2.64]}, "height_over_the_clean_face's_outermost_heavy_atom_ang": 0.1, "binding_energy_eV": {"r²SCAN": 932.83, "RPBE": 932.84, "PBEsol": 932.85}, "shifts": [{"from": "the substrate's own line", "eV": {"r²SCAN": 0.02, "RPBE": 0.03, "PBEsol": 0.04}, "initial-state_part_in_r²SCAN_eV": 0.0, "final-state_part_in_r²SCAN_eV": 0.02}], "in_r²SCAN": {"bader_charge_without_and_with_the_hole_e": [0.1, 0.61], "range_of_the_like_atoms'_initial-state_shifts_from_this_one_eV": [0.0, 0.23], "correction_for_the_hole's_images_already_included_eV": 0.0}}, {"line": "Cu 2p3/2", "atom": "Cu3", "which_is": "surface Cu bonded to H and 9 Cu", "atoms_like_it_with_itself": 2, "bond_lengths_ang": {"H": [1.72], "Cu": "2.49 to 2.55"}, "height_over_the_clean_face's_outermost_heavy_atom_ang": 0.0, "binding_energy_eV": {"r²SCAN": 932.71, "RPBE": 932.73, "PBEsol": 932.73}, "shifts": [{"from": "the substrate's own line", "eV": {"r²SCAN": -0.09, "RPBE": -0.08, "PBEsol": -0.08}, "initial-state_part_in_r²SCAN_eV": -0.13, "final-state_part_in_r²SCAN_eV": 0.04}], "in_r²SCAN": {"bader_charge_without_and_with_the_hole_e": [0.07, 0.56], "correction_for_the_hole's_images_already_included_eV": 0.0}}, {"line": "Cu 2p3/2", "atom": "Cu4", "which_is": "surface Cu bonded to 9 Cu, and to Ge of the species", "atoms_like_it_with_itself": 1, "bond_lengths_ang": {"Cu": "2.50 to 2.60", "species Ge": [2.42]}, "height_over_the_clean_face's_outermost_heavy_atom_ang": 0.0, "binding_energy_eV": {"r²SCAN": 932.88, "RPBE": 932.89, "PBEsol": 932.88}, "shifts": [{"from": "the substrate's own line", "eV": {"r²SCAN": 0.07, "RPBE": 0.08, "PBEsol": 0.07}, "initial-state_part_in_r²SCAN_eV": 0.09, "final-state_part_in_r²SCAN_eV": -0.02}], "in_r²SCAN": {"bader_charge_without_and_with_the_hole_e": [-0.04, 0.47], "correction_for_the_hole's_images_already_included_eV": 0.0}}], "agreement_of_the_functionals": {"shifts_whose_sign_they_agree_on": 1, "shifts_whose_sign_they_disagree_on": 0, "other_shifts_within_0.1_eV_of_zero_in_one_or_more": 3, "their_mean_span": "0.07 eV, or 10% of the shifts' mean size"}, "clean_face's_top_atoms'_binding_energies_in_r²SCAN_eV": ["Cu bonded to 9 Cu, 0.0 Å deep: 932.48", "Cu bonded to 12 Cu, 2.0 Å deep: 932.77"], "structure": {"about": "In Å, with z along the outward normal. The atoms with lines are numbered, and the rest of the species and the slab's nearest atoms follow.", "cell_ang": [[10.07, 0.0, 0.0], [-5.035, 8.721, 0.0], [0.0, 0.0, 20.0]], "atoms": ["Ge1 0.00 0.00 0.00", "Cu2 -1.51 0.83 -1.99", "Cu3 -2.78 2.97 -2.04", "Cu4 0.99 0.82 -2.06", "H 1.25 -0.03 0.89", "H -1.18 0.34 0.91", "H -0.24 -1.62 -0.24", "H -2.82 1.54 -1.09", "Cu -0.27 -1.45 -1.97", "Cu -4.02 5.13 -2.10", "Cu 2.24 1.51 -4.11", "Cu 2.26 2.98 -2.08", "Cu -0.27 1.52 -4.12", "Cu -4.03 0.79 -2.04", "Cu -0.24 3.01 -2.08", "Cu -1.52 3.69 -4.10", "Cu -1.52 5.15 -2.08", "Cu -4.03 3.68 -4.11", "Cu 0.99 -0.67 -4.09", "Cu 3.52 0.79 -2.10", "Cu -5.32 2.97 -2.09", "Cu -2.76 1.51 -4.13", "Cu -1.51 -0.66 -4.07", "Cu 2.28 -1.40 -2.10", "Cu -2.80 -1.42 -2.10", "Cu 3.50 5.13 -2.09", "Cu 1.00 3.69 -4.11", "Cu 4.79 1.51 -4.11", "Cu 2.26 -2.85 -4.12", "Cu 3.52 -0.66 -4.12"]}, "run_times": ["the ground state of a slab in VASP, in PBEsol and then RPBE and then r²SCAN (69 atoms): 2,803 s on 16 vCPUs (AMD EPYC).", "a core hole of a slab in VASP, in PBEsol and then RPBE and then r²SCAN, 4 runs (69 atoms): 1,211 to 1,767 s each on 16 vCPUs (AMD EPYC, Intel Xeon)."]}